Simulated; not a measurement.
{"formula": "BaZnSn", "space_group": "P6_3/mmc", "property": "surface energy and work function", "of": {"face": "(1 0 -1 0)", "termination": "Zn (out of ZnSn), with Sn (out of ZnSn) at 1.35 Å and 2 Ba at 2.71 Å beneath it as cut"}, "method": {"name": "r²SCAN on a slab", "program": "dft", "known_error": "In our r²SCAN tests, work functions were 0.2 eV too low on average and up to 0.7 (37 faces of 16 crystals), and five elements' mean surface energies within 21% of measurement; compounds' are untested."}, "notes": ["The surface stress is rough: in our test on one face of a metal, it went from 0.8 to 1.9 N/m with the mesh and the thickness.", "The cut isn't flat, but goes round some atoms.", "The cut breaks 17.1 Ba–Zn (3.68 Å), 8.5 Ba–Sn (3.68 Å) and 4.3 Zn–Sn (2.71 Å) bonds per nm², for the two new faces together.", "The slab is bare and stoichiometric. A learned potential (PET-OMat) chose its cut and starting positions, from which r²SCAN relaxed it. A reconstruction may have been missed, and no other thickness was tried.", "The values leave out spin–orbit coupling."], "structure": {"cell": {"a": 4.692, "c": 9.977}, "sites": [["Ba", "2a", 0, 0, 0], ["Zn", "2c", "1/3", "2/3", 0.25], ["Sn", "2d", "1/3", "2/3", 0.75]], "relaxed_in": "r²SCAN", "starting_structure": "a measured one from the Crystallography Open Database", "slab": {"atoms": 24, "thickness_A": 16.3, "surface_cell": {"a": 4.69, "b": 9.98, "gamma": 90.0}}}, "values": {"surface_energy_J_per_m2": 0.65, "work_function_eV": 3.21, "tensile_surface_stress_averaged_over_directions_N_per_m": 0.2, "outer_atoms_move_out_from_slab_middle_A": {"Zn": -0.4}}, "ground_state": {"method": "r²SCAN", "program": "dft", "energy_above_hull_meV_per_atom": 0, "magnetic_order": "none"}, "run_times": {"this_property": ["The learned potential PET-OMat, first guess at the structure, which DFT may not use (6 atoms): 10 s on 4 vCPUs (AMD EPYC).", "The learned potential PET-OMat, screening and relaxations of candidate slabs, 3 runs (at most 112 atoms): from 26 s (1 face) to 4.2 min (13 faces) on 16 vCPUs (AMD EPYC), summing to 5.3 min.", "r²SCAN relaxation in a fixed cell, 4 runs (cell with vacuum): from 38 s (24 atoms, 40 k-points, 5 steps) to 67 s (24 atoms, 32 k-points, 6 steps) on 16 vCPUs (AMD EPYC), summing to 3.3 min.", "r²SCAN single point, 5 runs: from 22 s (12 atoms, 588 k-points) to 81 s (24 atoms, 72 k-points, cell with vacuum) on 16 vCPUs (AMD EPYC), summing to 4.2 min.", "r²SCAN single point, 2 runs (6 atoms): 64 s (1,152 k-points) and 95 s (1,260 k-points) on 4 vCPUs (AMD EPYC).", "Together these used 3.6 vCPU-hours.", "These runs were for 4 cuts of its faces together."]}}